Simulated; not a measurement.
{"formula": "MnPS3", "space_group": "C2/m", "property": "the band gap as a Kohn–Sham gap plus an explicit derivative discontinuity", "method": {"name": "the GLLB-SC potential, starting from the crystal as relaxed in r²SCAN+rVV10", "program": "GPAW 26.7.0", "run_in": "GLLB-SC", "in_general": "Kuisma and colleagues' potential (2010) models exact exchange, and jumps when an electron is added. It runs self-consistently on the ground state's structure, in any antiferromagnetic order, without spin–orbit coupling. Against measured gaps (Tran and Blaha's list, 2017), at measured cells, ours err by 0.35 eV without bias for 29 common s–p semiconductors. They average 0.8 eV too high for 19 wide-gap insulators, and 0.9 too low for four copper(I) compounds. GPAW gives the levels and the discontinuity, and our own scripts find the band edges. Any check in JDFTx uses pseudopotentials from an atomic solver of our own, since it can't read GPAW's files.", "caveats": ["GLLB-SC is erratic for antiferromagnets. In our tests Fe₂O₃'s gap lay 2.8 eV over the measured one, and those of MnO, Cr₂O₃, CoO and NiO 0.3 to 1.3 under."]}, "notes": ["GLLB-SC is erratic for antiferromagnets. In our tests Fe₂O₃'s gap lay 2.8 eV over the measured one, and those of MnO, Cr₂O₃, CoO and NiO 0.3 to 1.3 under. Where a second program found a gap too, that differed from GPAW's by up to 0.9 eV."], "structure": {"cell": {"a": 6.03, "b": 10.45, "c": 6.781, "beta": 107.02}, "sites": [["Mn", "4g", 0, 0.1673, 0], ["P", "4i", 0.4438, 0, 0.8305], ["S", "4i", 0.2558, 0, 0.248], ["S", "8j", 0.2449, 0.3373, 0.2497]], "relaxed_in": "r²SCAN+rVV10", "starting_structure": "a calculated one from the Materials Project"}, "values": {"band_gap_in_GLLB-SC_in_eV": 3.86, "excess_of_the_least_direct_gap_over_the_band_gap_in_GLLB-SC_in_eV": 0.05}, "notes_on_the_results": {"notes": ["Band gap in GLLB-SC, by GPAW, on the structure and in the magnetic order that r²SCAN+rVV10 gave: 3.86 eV, indirect, from a point near k = (0.35, 1, −0.29) to a point near k = (0.66, 0, −0.41). At their nearest, the two edges' k-points lie 0.29 Å⁻¹ apart. The least direct gap is 3.91 eV, at a point near k = (0.33, 1, −0.39). Here k is in the reciprocal axes of the conventional cell.", "The Kohn–Sham levels lie 2.77 eV apart, and the derivative discontinuity raises the empty ones by 1.08 eV.", "Band gap in r²SCAN+rVV10 itself, by our DFT code in the ground state: 1.88 eV, indirect, from a point near k = (0.4, 1, −0.31) to a point near k = (0.65, 0, −0.39).", "Moments within atomic spheres in GLLB-SC: Mn 4.61 μB (r²SCAN+rVV10 has 4.33)."]}, "run_times": {"this_calculation": ["GPAW, GLLB-SC ground state and band-edge search (10 atoms, 48 k-points, spin-polarised): 6.8 min on 16 vCPUs (AMD EPYC)."]}}